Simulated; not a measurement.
{"formula": "Ca2HoTaO6", "space_group": "P2_1/c", "property": "lattice thermal conductivity", "of": {"temperature_K": 600}, "method": {"name": "the phonons' Boltzmann equation with three-phonon, four-phonon and isotope scattering, and wave-like tunnelling between branches, on forces from r²SCAN", "program": "Our DFT code, phono3py 4.13 and FourPhonon 1.3, with our own scripts for the force constants", "known_error": "In our test of r²SCAN near 300 K on 7 crystals with such strongly damped phonons, it was typically a factor of 1.4 from the measured value, and mostly too low."}, "notes": ["The crystal is taken as perfectly ordered, and any mixing of its elements on one kind of site, as in a solid solution, would usually lower the conductivity, and greatly if their masses differ widely.", "The conductivity is a mean over directions, for the perfect lattice as it is at 0 K, whether or not that survives to this temperature.", "The force constants were fitted to the forces in 70 randomly displaced supercells, with Born charges found by perturbation theory in our DFT code with r²SCAN.", "The strongest bonds set the cubic forces' share, which says little of a loosely held atom.", "The carriers' medians are weighted by the heat that each mode carries, and that of the free path needn't be the product of the other two. These medians follow whichever modes still carry the heat, so more scattering can raise them.", "Branches are counted from the lowest at each wavevector.", "The phonons' mesh has 315 wavevectors, and a listed mode's share of the heat is that of all its equivalent wavevectors together. The modes nearest Γ also stand for the longer waves that the mesh misses, so their shares, and those of the lowest frequencies, depend on the mesh. The four-phonon rates are sampled at random, so the lifetime and share of a mode that is scattered mostly that way can be far off.", "Tunnelling between branches is in the conductivity, and is left out of the shares of the heat and of the medians.", "The 4f levels of Ho, which scatter phonons and hold heat in a real crystal, are left out.", "An element's sites are numbered in the order in which the structure lists them.", "Wavevectors q are in the reciprocal axes of the conventional cell.", "Our tests of these vibrations against measurement had no crystal with a partly filled 4f shell in the core.", "The values leave out spin–orbit coupling.", "The remaining notes are on the crystal's structure and ground state.", "Ho is calculated as trivalent, with its 4f electrons held in the core, so their moment and levels are left out. Its PAW file is pslibrary's, regenerated with an added f projector that was set by agreement with VASP.", "The gap in r²SCAN is usually too narrow, but the 4f levels that are left out, above all Pr's and Tb's, can really lie inside a wide gap, and make the real one narrower still.", "The ground state's values with spin–orbit coupling are our DFT code's without it, plus the changes that VASP finds in r²SCAN, since our DFT code can't add it with our PAW files that hold 4f electrons in the core."], "caution": "Some of these results are doubtful; see the notes after them.", "structure": {"cell": {"a": 5.575, "b": 5.8, "c": 9.77, "beta": 124.72}, "sites": [["Ca", "4e", 0.2617, 0.0538, 0.7469], ["Ho", "2a", 0, 0, 0], ["Ta", "2d", 0.5, 0, 0.5], ["O", "4e", 0.1541, 0.0468, 0.2659], ["O", "4e", 0.2649, 0.6847, 0.0544], ["O", "4e", 0.3849, 0.2145, 0.0646]], "relaxed_in": "r²SCAN", "starting_structure": "a calculated one from the Materials Project"}, "values": {"conductivity_W_per_m_K": 1.8, "conductivity_by_axis_W_per_m_K": {"a": 1.8, "b": 1.8, "c": 1.9}, "principal_conductivities_W_per_m_K": [1.8, 1.8, 1.9], "isotopically_pure_conductivity_W_per_m_K": 1.8, "conductivity_in_100_nm_grains_W_per_m_K": 1.7, "conductivity_by_axis_within_one_100_nm_grain_W_per_m_K": {"a": 1.6, "b": 1.6, "c": 1.7}, "frequency_below_which_heat_is_carried_in_100_nm_grains_cm-1": {"50%": 69, "90%": 315}, "percent_of_heat_by_the_lowest_three_branches_in_100_nm_grains": 63, "lattice_thermal_diffusivity_mm2_per_s": 0.61, "isochoric_heat_capacity_MJ_per_m3_K": 3.0, "heat_carriers": {"median_free_path_nm": 9.9, "median_speed_km_per_s": 2.9, "median_lifetime_ps": 2.8, "percent_of_heat_capacity_that_carries_half_the_heat": 0.44}, "frequency_below_which_heat_is_carried_cm-1": {"50%": 58, "90%": 289}, "percent_of_heat_by_frequency_cm-1": {"0 to 50": 36, "50 to 100": 37, "100 to 150": 9, "150 to 200": 3, "200 to 250": 3, "250 to 300": 3, "300 to 350": 2, "350 to 400": 2, "over 400": 5}, "percent_of_heat_by_branch": {"1": 21, "2": 23, "3": 25, "4": 2, "5": 2, "6": 1, "7 to 60": 26}, "modes_that_carry_the_most_heat": [{"branch": 3, "at": "q = (0, 1/7, 0)", "equivalent_wavevectors": 2, "frequency_cm-1": 53, "speed_km_per_s": 6.2, "lifetime_ps": 5.9, "percent_of_heat": 4.2}, {"branch": 3, "at": "q = (0, 0, 1/5)", "equivalent_wavevectors": 2, "frequency_cm-1": 53, "speed_km_per_s": 6.2, "lifetime_ps": 6.2, "percent_of_heat": 3.9}, {"branch": 3, "at": "q = (1/9, 0, 0)", "equivalent_wavevectors": 2, "frequency_cm-1": 47, "speed_km_per_s": 5.6, "lifetime_ps": 6.8, "percent_of_heat": 3.5}, {"branch": 3, "at": "q = (1/9, 0, −1/5)", "equivalent_wavevectors": 2, "frequency_cm-1": 46, "speed_km_per_s": 5.8, "lifetime_ps": 6.2, "percent_of_heat": 3.3}, {"branch": 2, "at": "q = (1/9, 0, −1/5)", "equivalent_wavevectors": 2, "frequency_cm-1": 28, "speed_km_per_s": 3.5, "lifetime_ps": 14, "percent_of_heat": 2.8}, {"branch": 1, "at": "q = (0, 1/7, 0)", "equivalent_wavevectors": 2, "frequency_cm-1": 28, "speed_km_per_s": 3.3, "lifetime_ps": 13, "percent_of_heat": 2.6}, {"branch": 3, "at": "q = (0, 1/7, 1/5)", "equivalent_wavevectors": 4, "frequency_cm-1": 71, "speed_km_per_s": 5.3, "lifetime_ps": 2.9, "percent_of_heat": 2.5}, {"branch": 3, "at": "q = (1/9, 1/7, −1/5)", "equivalent_wavevectors": 4, "frequency_cm-1": 69, "speed_km_per_s": 5.6, "lifetime_ps": 2.4, "percent_of_heat": 2.2}], "heat_capacity_weighted_anharmonic_linewidth_percent_of_frequency": 7.4, "cubic_forces_at_classical_thermal_displacements_percent_of_harmonic": 22, "four_phonon_percent_of_heat_carrying_phonons_scattering": 24, "tunnelling_percent_of_conductivity": 41}, "ground_state": {"method": "r²SCAN", "program": "our DFT code", "energy_above_hull_meV_per_atom": 0, "magnetic_order_without_4f_moments": "none"}, "notes_on_the_results": {"notes": ["The direction of the lowest principal value lies along b.", "The conductivity would be 23% higher without four-phonon scattering, and unchanged in the relaxation-time approximation.", "Our own correction for the longest sound waves, which phono3py's mesh samples poorly, gives 11% of the conductivity.", "The grains' walls are taken to scatter every phonon. The conductivity in grains includes 0.75 W/(m K) of tunnelling, which was calculated again with the walls' scattering added to the modes' widths. The values by axis within one grain include tunnelling.", "Tunnelling isn't calculated again for the mean values without four-phonon scattering and with one isotope of each element, but is held at 0.75 W/(m K).", "By the fitted force constants, the lowest optical mode at Γ is 79 cm⁻¹, with 35% of its kinetic energy on O (20% on O2 and 13% on O3), 32% on Ho and 24% on Ta; and the lowest mode of the waves that double the cell, at q = (1/2, 1/2, 1/2), is 58 cm⁻¹, with 29% of its kinetic energy on Ca, 27% on O (12% on O2 and 12% on O3), 25% on Ho and 19% on Ta. A mode can be low because its atoms are heavy, so these shares needn't show which atom is held most loosely.", "At 600 K its phonons are strongly damped. Heat then also shifts their frequencies, which is left out, and can change the value by a third or more.", "A separate calculation of its harmonic spectrum, by frozen waves, found no imaginary mode at its own wavevectors.", "The remaining notes are on the crystal's structure and ground state.", "Learned potentials relaxed some other structures of this formula and put them higher, and DFT didn't calculate them, so one may still be lower."]}, "run_times": {"this_property": ["Drawing of randomly displaced supercells: 2 s on 4 vCPUs (AMD EPYC).", "Our DFT code, r²SCAN single point, 74 runs: from 9 s (60 atoms, 2×2×2 k-mesh) to 26 s (100 atoms, 2×2×2 k-mesh) on 16 vCPUs (AMD EPYC), summing to 18 min.", "Our DFT code, r²SCAN DFPT permittivity and Born charges with their ground state (20 atoms, 36 k-points, 144-point k-mesh for the field's response in a reduced basis): 2.6 min on 16 vCPUs (AMD EPYC).", "phono3py and FourPhonon, phonon Boltzmann transport with three-phonon scattering and randomly sampled four-phonon processes, after a fit of force constants to given forces (20 atoms, 315 three-phonon q-points): 6.1 min on 16 vCPUs (AMD EPYC).", "Together these used 7.1 vCPU-hours."]}}